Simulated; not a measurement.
{"formula": "LiBr·H2O", "space_group": "Cmcm", "property": "large polarons", "method": {"name": "r²SCAN, by Fröhlich's model and Feynman's solution of it, from the band masses, the Born charges and the vibrations at Γ", "program": "dft", "known_error": "In our tests on six simple semiconductors and halides, the electrons' coupling lay within 20% of the value that follows from measurements in five (listed by Devreese, arXiv:cond-mat/0004497) and was half of it in CuCl (whose measured phonon we took from memory), and holes, edges of d or f bands and compounds of Pb, Bi or Po weren't tested."}, "notes": ["Spin–orbit coupling is left out. Where an edge is made of the levels of Br, other than s levels, it can change that carrier's mass severalfold, and the other values change with the mass.", "Masses are in electron masses, at the polar phonons' energy from each band edge, and α is the Fröhlich coupling. The model leaves out short-range forces, which can trap a carrier whatever its α.", "Here k is in the reciprocal vectors of the cell that is given.", "The remaining notes are on the crystal's structure and ground state.", "The gap in r²SCAN is typically 20 to 30% too narrow, by our tests."], "structure": {"cell": {"a": 8.062, "b": 7.97, "c": 7.898}, "sites": [["Li", "4a", 0, 0, 0], ["Li", "4c", 0, 0.3068, 0.25], ["O", "8f", 0, 0.2573, -0.0013], ["H", "16h", 0.0946, 0.3056, 0.5614], ["Br", "8g", 0.2432, 0.0258, 0.25]], "relaxed_in": "r²SCAN", "starting_structure": "a measured one from the Crystallography Open Database"}, "values": {"electron_frohlich_coupling": 2.91, "electron_polaron_binding_meV": 128, "electron_polaron_mass_m_e": 0.72, "hole_frohlich_coupling": null, "hole_polaron_binding_meV": null, "hole_polaron_mass_m_e": null, "mean_longitudinal_polar_phonon_meV": 42}, "ground_state": {"method": "r²SCAN", "program": "dft", "energy_above_hull_meV_per_atom": 0, "magnetic_order": "none"}, "notes_on_the_results": {"notes": ["ε∞ is 2.80 and ε₀ is 8.97, and 1/ε∞ − 1/ε₀, as a mean over directions, is 0.246. The longitudinal polar modes that screen most lie between 24 and 94 meV. One mean stands for them only roughly.", "Electrons, at Γ: the conductivity mass is 0.39, and α uses ⟨√m⟩² = 0.40. Summed over the polar modes, α is 2.91, and with a mean phonon of 42 meV the length √(ħ/2mω) is 15.1 Å. The polaron is bound by 128 meV, and its mass is 0.72.", "Holes, at a point near k = (1, 0, 0.11): the conductivity mass is 1.4, and α uses ⟨√m⟩² = 2.0. Summed over the polar modes, α is 6.53, and with a mean phonon of 42 meV the length √(ħ/2mω) is 6.7 Å. The polaron is bound by 315 meV, and its mass is 130. With the band's anisotropy, the coupling is taken to add to the polaron's mass as α = 9.58 would in a round band. By direction and band, the masses run from about 0.55 to 5.9 or more, so one mass stands for them only roughly. The polaron's binding and mass are unsure, since so strongly coupled a carrier may well trap itself and hop, which a large polaron's model doesn't describe. None of these numbers for the holes counts as a value, since in r²SCAN another valley at Γ, or a flat stretch of the band, lies within 0.05 eV of their edge, and the model leaves that out."]}, "run_times": {"this_property": ["r²SCAN DFPT Γ-point phonons, permittivity and Born charges with their ground state (20 atoms, 32 k-points, further k-points of its own for the field's response): 20 s on 16 vCPUs (AMD EPYC).", "r²SCAN single point with band energies, 2 runs (20 atoms, 32 k-points): 5 s (bands at 105 k-points) and 6 s (bands at 56 k-points) on 16 vCPUs (AMD EPYC).", "r²SCAN single point with band energies, 2 runs (20 atoms, 32 k-points, bands at 4 k-points): 8 s each on 4 vCPUs (AMD EPYC).", "Together these used 9.3 vCPU-minutes."]}}